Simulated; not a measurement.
{"formula": "ZrPd12In3", "space_group": "P4/mmm", "property": "electric field gradients and quadrupole couplings", "method": {"name": "r²SCAN", "program": "our DFT code", "known_error": "In our tests on 74 crystals, 83 quadrupole couplings of various elements lay typically 10% from the measured ones, and within 25% four times in five, though small ones can be far off."}, "notes": ["The gradients are for atoms at rest. Vzz is the tensor's principal value of largest size. A coupling is the size of eQVzz/h, for the isotope's tabulated quadrupole moment Q (Stone, IAEA, INDC(NDS)-0833, 2021). A site's number counts its element's sites in the structure's order.", "Spin–orbit coupling is left out, which can move the gradients at and beside In. In our tests it moved some heavy elements' by next to nothing, and Bi's in Bi₂Se₃ by over half."], "caution": "Some of these results are doubtful; see the notes after them.", "structure": {"cell": {"a": 3.996, "c": 16.032}, "sites": [["Zr", "1a", 0, 0, 0], ["Pd", "1c", 0.5, 0.5, 0], ["Pd", "1d", 0.5, 0.5, 0.5], ["Pd", "2h", 0.5, 0.5, 0.2479], ["Pd", "4i", 0, 0.5, 0.1229], ["Pd", "4i", 0, 0.5, 0.3747], ["In", "1b", 0, 0, 0.5], ["In", "2g", 0, 0, 0.2518]], "relaxed_in": "r²SCAN", "starting_structure": "a calculated one from the Alexandria database"}, "values": {"sites": {"Zr": {"Vzz_1e21_V_per_m2": -0.01}, "Pd1": {"Vzz_1e21_V_per_m2": -11.5, "asymmetry": 0.0, "isotope": "105Pd", "quadrupole_coupling_size_MHz": 183, "highest_NQR_line_MHz": 55.0}, "Pd2": {"Vzz_1e21_V_per_m2": -5.15, "asymmetry": 0.0, "isotope": "105Pd", "quadrupole_coupling_size_MHz": 82.1, "highest_NQR_line_MHz": 24.6}, "Pd3": {"Vzz_1e21_V_per_m2": -5.02, "asymmetry": 0.0, "isotope": "105Pd", "quadrupole_coupling_size_MHz": 80.2, "highest_NQR_line_MHz": 24.0}, "Pd4": {"Vzz_1e21_V_per_m2": -7.95, "asymmetry": 0.03, "isotope": "105Pd", "quadrupole_coupling_size_MHz": 127, "highest_NQR_line_MHz": 38.0}, "Pd5": {"Vzz_1e21_V_per_m2": -4.26, "asymmetry": 0.32, "isotope": "105Pd", "quadrupole_coupling_size_MHz": 67.9, "highest_NQR_line_MHz": 20.0}, "In1": {"Vzz_1e21_V_per_m2": -0.16, "asymmetry": 0.0, "Vzz_axis": "along c", "isotope": "115In", "quadrupole_coupling_size_MHz": 2.95, "highest_NQR_line_MHz": 0.492}, "In2": {"Vzz_1e21_V_per_m2": 0.71, "asymmetry": 0.0, "Vzz_axis": "along c", "isotope": "115In", "quadrupole_coupling_size_MHz": 13.2, "highest_NQR_line_MHz": 2.2}}}, "ground_state": {"method": "r²SCAN", "program": "our DFT code", "energy_above_hull_meV_per_atom": 17, "magnetic_order": "none"}, "notes_on_the_results": {"notes": ["By Löwdin's projections, In1's p orbital along the axis of Vzz holds 0.67 electrons, and the two across it 0.67 each on average; In2's p orbital along the axis of Vzz holds 0.68 electrons, and the two across it 0.66 each on average. These counts move charge from anions to cations, so they compare only between sites with like neighbours, and to about 0.03 electron. In our tests an imbalance of under 0.2 electron followed the gradient poorly.", "The gradient at Pd1, Pd2, Pd3, Pd4 and Pd5 is what is left of large parts that cancel. In our repeats of gradients over 0.3 × 10²¹ V/m² that passed our other checks, our DFT code's and VASP's sizes differed by over a quarter at 3 of 36 sites of Pd and 12 of 55 of Pt.", "At Zr, Pd1, Pd2, Pd3, Pd4 and Pd5, a coarser mesh of k-points may change the gradient by up to a quarter, or by 0.04 × 10²¹ V/m² where it is small.", "At Zr the asymmetry comes out as 0.00, and 91Zr's coupling and highest NQR line as 0.06 and 0.018 MHz. Only Vzz is given as a value, and it shows only that the gradient is near zero, since in a metal so small a one may be mostly the k-mesh's noise."]}, "run_times": {"this_property": ["Our DFT code, r²SCAN single point with electric field gradients (16 atoms, 726 k-points): 31 s on 16 vCPUs (Intel Xeon).", "Our DFT code, r²SCAN single point with electric field gradients (16 atoms, 324 k-points): 57 s on 4 vCPUs (Intel Xeon).", "Our DFT code, r²SCAN single point (16 atoms, 864 k-points): 33 s on 16 vCPUs (Intel Xeon).", "Together these used 21 vCPU-minutes."]}}